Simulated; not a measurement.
{"formula": "Fe7Ga", "space_group": "I4/mmm", "property": "magnetic moments under pressure", "method": {"name": "r²SCAN, from cells of slightly less and more volume with the shape and atoms relaxed, at 0 K", "program": "dft", "known_error": "In our tests of r²SCAN on three strongly magnetic metals, the net moment's fall with pressure was within 12% of the measured one in two of them, but three times too small in YFe₂, and in 29 crystals whose d ln m/d ln V was 1 or more, another meta-GGA found no magnetic order in half, and typically differed by a factor of two in the rest."}, "notes": ["The remaining notes are on the crystal's structure and ground state.", "r²SCAN puts the magnetic metals Cr, Fe and Co too low in energy beside many of their compounds, so one that has been made can seem unstable, most of all where that element is among its competing phases.", "r²SCAN can give a metal moments that are too large, or that the real one lacks, and can choose the wrong order."], "structure": {"cell": {"a": 4.062, "c": 11.517}, "sites": [["Fe", "2a", 0, 0, 0], ["Fe", "4e", 0, 0, 0.2511], ["Fe", "8g", 0, 0.5, 0.1282], ["Ga", "2b", 0, 0, 0.5]], "relaxed_in": "r²SCAN", "starting_structure": "a calculated one from the Alexandria database"}, "values": {"log_moment_slope_with_log_volume": 0.69, "hydrostatic_bulk_modulus_GPa": 165}, "ground_state": {"method": "r²SCAN", "program": "dft", "energy_above_hull_meV_per_atom": 3, "magnetic_order": "ferromagnetic"}, "notes_on_the_results": {"notes": ["With 2% less and more volume (steps of 0.02 in ln V), and the shape and atoms relaxed, in the same magnetic order, the pressure changes by +3.53 and −3.08 GPa, which is a bulk modulus of 165 GPa. Each 1% of volume changes a by 0.31% and c by 0.39%.", "The integral of the spin density's size, which is 2.51 μB per atom, changes by −1.30% when squeezed and by +1.44% when stretched, so d ln m/d ln V is 0.69. The net moment changes by −0.192 and +0.233 μB per formula unit."]}, "run_times": {"this_property": ["r²SCAN relaxation in a fixed cell, 5 runs (8 atoms, 864 k-points, spin-polarised): from 13 s (1 step) to 16 s (3 steps) on 16 vCPUs (AMD EPYC), summing to 69 s."]}}